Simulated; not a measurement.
{"formula": "MoICl3", "space_group": "Cc", "property": "band gap", "method": {"name": "HSE06, without phonons or spin–orbit coupling", "program": "dft", "known_error": "In our one test on a magnet of a 4d or 5d metal HSE06's gap was about 2 eV wider than the measured one, and in 44 magnetic insulators of 3d metals it missed by 0.7 eV on average."}, "notes": ["The least direct gap is taken within one spin.", "Spin–orbit coupling, which is left out, may narrow or close this gap.", "In our tests on 207 iodides, it took 0.2 eV off the gap in the median, and up to 0.5.", "HSE06 with spin–orbit coupling isn't set up here for magnets.", "An atomic sphere holds only a third to three quarters of a 4d or 5d ion's spin.", "Coordinates of k are in the reciprocal axes of the conventional cell.", "The remaining notes are on the crystal's structure and ground state.", "r²SCAN+U+rVV10 can choose the wrong magnetic order, or give one to a crystal that really has none."], "caution": "The crystal's structure or ground state is in some doubt; see the notes after the results.", "values": {"band_gap_eV": 0.17, "gap_type": "indirect", "valence_top_at": "zone-boundary point k = (0, 1, 0)", "conduction_bottom_at": "Γ", "least_direct_gap_eV": 0.26, "least_direct_gap_at": "Γ", "band_gap_with_spin_orbit_eV": null, "sizes_of_the_largest_moments_within_atomic_spheres_μB": {"Mo": 1.7, "I": 0.3}}, "structure": {"cell": {"a": 7.277, "b": 14.978, "c": 6.183, "beta": 126.46}, "sites": [["Mo", "4a", 0, 0.0679, 0], ["I", "4a", 0.2349, 0.3062, 0.5073], ["Cl", "4a", 0.2354, 0.0528, 0.4963], ["Cl", "4a", 0.2494, 0.1778, 0.0417], ["Cl", "4a", 0.268, 0.4438, 0.0078]], "relaxed_in": "r²SCAN+U+rVV10 (U = 2.7 eV on Mo)", "starting_structure": "a calculated one from the Alexandria database"}, "ground_state": {"method": "r²SCAN+U+rVV10", "program": "dft", "energy_above_hull_meV_per_atom": 172, "band_gap_eV": 0.0, "band_gap_with_spin_orbit_eV": 0.0, "magnetic_order": "ferromagnetic"}, "notes_on_the_results": {"notes": ["Both edges belong to the majority spin.", "The remaining notes are on the crystal's structure and ground state.", "A U works against bonds between atoms of Mo or W, and favours moments in their place. In this crystal, atoms of Mo or W have moments, and their polyhedra share edges or faces. Not all such neighbours really bond. But if these do, their moments, their couplings and the gap may be false, and a form with shorter bonds may be more stable.", "The crystal comes out as a metal with its U, which suits insulators: a U favours moments, and an order of charges or orbitals that would open a gap can be missed."]}, "run_times": {"this_property": ["HSE06 single point with band energies, 3 runs (10 atoms, 63 k-points, spin-polarised): from 48 s (bands at 5 k-points) to 67 s (bands at 11 k-points) on 16 vCPUs (AMD EPYC), summing to 3.0 min.", "PBEsol+U single point, 6 runs (10 atoms, 12 k-points, spin-polarised): 5 to 6 s each on 4 vCPUs (AMD EPYC), summing to 32 s.", "PBEsol+U search for the lowest filling of the orbitals (10 atoms, 12 k-points, spin-polarised, light settings): 4 s on 4 vCPUs (AMD EPYC).", "Together these used 50 vCPU-minutes."]}}